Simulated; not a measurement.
{"formula": "IrF3", "space_group": "R-3c", "property": "refractive index and optical absorption", "method": {"name": "r²SCAN by independent particles, moved to HSE06's gap, without excitons, local fields, phonons or spin–orbit coupling", "program": "dft", "known_error": "In our tests on 54 crystals with direct gaps over 1.2 eV, it missed the refractive index measured below the gap by 3% on average, while Abbe numbers were about a quarter too high, and absorption near the edge was often only half the measured."}, "notes": ["If p, d or f levels of Ir form a band edge, spin–orbit coupling mixes them, which can brighten a weak or forbidden transition, though not one that parity forbids.", "If this gap lies between the filled and the empty d levels of Ir, excitations within that shell can absorb light far below it.", "The onsets share the error of HSE06's gap. We have no test on such crystals, and in our tests on nine compounds of Pd, Pt or Ir without moments, none an oxide, fluoride or chloride, HSE06 missed the measured gap by 0.3 eV on average, either way.", "The remaining notes are on the crystal's structure and ground state.", "In our tests on compounds of Rh, Ir, Pd, Pt or Au with oxygen or a halogen, the gap in r²SCAN was typically 30 to 50% narrower than HSE06's, which may itself be too wide."], "caution": "Some of these results are doubtful; see the notes after them.", "values": {"refractive_index_at_long_wavelengths": 2.01, "electronic_permittivity": 4.03, "refractive_index_at_589_nm": 2.1, "refractive_index_at_589_nm_by_polarisation": {"across c": 2.08, "along c": 2.14}, "birefringence_at_long_wavelengths": 0.045, "birefringence_at_589_nm": 0.056, "abbe_number": 13, "onset_of_direct_absorption_at_1_per_μm_eV": 3.42, "onset_above_band_gap_eV": 0.19, "onset_of_direct_absorption_at_10_per_μm_eV": 3.55, "direct_absorption_at_589_nm_per_μm": 0, "efficiency_of_an_ideal_solar_cell_0.5_μm_thick_by_direct_absorption_percent": 1.6}, "structure": {"cell": {"a": 4.942, "c": 13.718}, "sites": [["Ir", "6b", 0, 0, 0], ["F", "18e", 0.3302, 0, 0.25]], "relaxed_in": "r²SCAN", "starting_structure": "a measured one from the Crystallography Open Database"}, "ground_state": {"method": "r²SCAN", "program": "dft", "energy_above_hull_meV_per_atom": 0, "magnetic_order": "none"}, "notes_on_the_results": {"notes": ["Every transition is moved up by 1.55 eV, which makes the least direct gap 3.35 eV, as in HSE06. The band gap in HSE06 is 3.23 eV, and without phonons nothing is absorbed between the two.", "The transition across r²SCAN's least direct gap, at Γ, is forbidden or nearly so: its Kane energy 2|p|²/m is under 0.01 eV. No transition at that point up to 3.0 eV higher has a mean Kane energy of 1 eV.", "The polarisations' onsets lie close together: their spread, from where one reaches 1 per μm to where all do, is 0.03 eV.", "Up to 10 eV, the mean ε₂, smoothed, has a peak of 5.9 at 4.4 eV.", "Spin–orbit coupling, which is left out, narrows the least direct gap by 0.17 eV, and may move the onsets by as much."]}, "run_times": {"this_property": ["HSE06 single point with band energies (8 atoms, 100 k-points, bands at 1 k-point): 14 s on 16 vCPUs (AMD EPYC).", "r²SCAN single point with independent-particle optics, 2 runs (8 atoms, 196 k-points): 5 s (1 k-point for the optics, 22 empty bands) and 90 s (33 empty bands) on 4 vCPUs (AMD EPYC).", "Together these used 10 vCPU-minutes."]}}